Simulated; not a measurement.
{"formula": "Pr2Pt2In", "space_group": "P4/mbm", "property": "Bader charges", "method": {"name": "r²SCAN, with Bader's analysis of the density", "program": "our DFT code", "known_error": "In our tests on ten compounds of lanthanides with 4f in the core, our DFT code's charge on the lanthanide was 0.03 to 0.08 e higher than VASP's, and no other element's differed by more."}, "notes": ["A Bader charge is not an oxidation state: in a salt it's usually smaller, and in an alloy it also counts how the atoms share the space.", "Our own script averages the atoms' charges, and gives any maximum of the density on a bond between two like atoms of a non-metal or metalloid to those atoms.", "Electrons between the atoms, as in an electride, count as an atom's unless the density has a maximum there.", "The values leave out spin–orbit coupling.", "The remaining notes are on the crystal's structure and ground state.", "Pr is calculated as trivalent, with its 4f electrons held in the core, so their moment and levels are left out. Its PAW file is pslibrary's, regenerated with an added f projector that was set by agreement with VASP.", "The ground state's values with spin–orbit coupling are our DFT code's without it, plus the changes that VASP finds in r²SCAN, since our DFT code can't add it with our PAW files that hold 4f electrons in the core."], "structure": {"cell": {"a": 7.877, "c": 3.905}, "sites": [["Pr", "4g", 0.1735, 0.6735, 0], ["Pt", "4h", 0.3718, 0.8718, 0.5], ["In", "2b", 0, 0, 0.5]], "relaxed_in": "r²SCAN", "starting_structure": "a calculated one from the Open Quantum Materials Database"}, "values": {"mean_charges_e": {"Pr": 1.57, "Pt": -1.46, "In": -0.22}, "mean_basin_volumes_Å3": {"Pr": 20.0, "Pt": 27.0, "In": 27.2}}, "ground_state": {"method": "r²SCAN", "program": "our DFT code", "energy_above_hull_meV_per_atom": 33, "magnetic_order_without_4f_moments": "none"}, "run_times": {"this_property": ["Our DFT code, r²SCAN single point with Bader charges (10 atoms, 400 k-points): 38 s on 4 vCPUs (AMD EPYC)."]}}